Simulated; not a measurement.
{"formula": "Sc2O3", "space_group": "Pnma", "property": "Seebeck coefficient against doping and temperature", "of": {"carriers": "electrons"}, "method": {"name": "Boltzmann equation at a constant relaxation time, on HSE06's bands with spin–orbit coupling, as our own script fitted them to its levels and r²SCAN's", "program": "The DFT code and BoltzTraP2 26.3.1", "known_error": "In our only tests with gaps over 1 eV in r²SCAN, on three oxides and TiCoSb, whose gaps reach 2.2 eV, it fell short of all 14 measured coefficients, typically by a third. Our checks add no k-points between the lines that a note describes, so a value can occasionally be off by several times what they show, above all where many bands cross near an edge, as in a supercell."}, "notes": ["Each mass is that of one parabolic band with as many electrons and the same conductivity or Seebeck coefficient.", "The values without an axis are for grains of all orientations side by side.", "While one sign of carrier conducts, the coefficient depends on how the relaxation time changes with energy, and not on its length. The second set of values has scattering in proportion to the density of states, which in doped crystals missed measurements by more, nearly always falling short, and sometimes had the wrong sign.", "The highest power factor is sought among the dopings of 10¹⁷ to 10²¹ per cm³ that give the coefficient the carriers' own sign, and leave the Fermi level within 0.5 eV of the gap.", "Doping only moves the Fermi level in the static crystal's bands, which is crude at 10²¹ per cm³. Phonon drag and polarons are left out, and whether the crystal can be so doped or so heated isn't calculated.", "The remaining notes are on the crystal's structure and ground state.", "The gap in r²SCAN is typically 20 to 30% too narrow, by our tests."], "caution": "The crystal's structure or ground state is in some doubt; see the notes after the results.", "values": {"net_doping_per_cm3": [1e+18, 1e+19, 1e+20, 1e+21], "seebeck_coefficient_microvolt_per_K": {"300 K": [-462, -268, -102, -23], "600 K": [-553, -356, -171, -48], "900 K": [-606, -409, -218, -70]}, "seebeck_coefficient_with_scattering_by_density_of_states_microvolt_per_K": {"300 K": [-417, -224, -70, -8], "600 K": [-504, -308, -128, -18], "900 K": [-555, -358, -170, -29]}, "seebeck_coefficient_by_axis_microvolt_per_K": {"a": {"300 K": [-462, -268, -102, -24], "600 K": [-552, -356, -170, -46], "900 K": [-605, -408, -216, -66]}, "b": {"300 K": [-463, -269, -103, -27], "600 K": [-555, -358, -173, -53], "900 K": [-610, -412, -222, -79]}, "c": {"300 K": [-461, -266, -101, -20], "600 K": [-551, -354, -170, -43], "900 K": [-604, -406, -216, -64]}}, "conductivity_over_relaxation_time_1e18_per_ohm_m_s": {"300 K": [0.035, 0.35, 3.4, 29], "600 K": [0.034, 0.34, 3.3, 28], "900 K": [0.033, 0.33, 3.2, 27]}, "conductivity_over_relaxation_time_by_axis_1e18_per_ohm_m_s": {"a": {"300 K": [0.035, 0.35, 3.4, 28], "600 K": [0.034, 0.34, 3.3, 28], "900 K": [0.033, 0.33, 3.2, 27]}, "b": {"300 K": [0.034, 0.34, 3.3, 29], "600 K": [0.033, 0.33, 3.3, 29], "900 K": [0.032, 0.32, 3.2, 29]}, "c": {"300 K": [0.037, 0.36, 3.5, 28], "600 K": [0.035, 0.35, 3.4, 27], "900 K": [0.033, 0.33, 3.3, 26]}}, "fermi_level_above_the_conduction_band_bottom_eV": {"300 K": [-0.07, -0.01, 0.09, 0.42], "600 K": [-0.2, -0.08, 0.07, 0.41], "900 K": [-0.35, -0.17, 0.03, 0.4]}, "conductivity_mass_in_electron_masses": {"300 K": [0.8, 0.8, 0.82, 0.98], "600 K": [0.83, 0.83, 0.85, 1.0], "900 K": [0.86, 0.86, 0.88, 1.0]}, "seebeck_mass_in_electron_masses": {"300 K": [0.78, 0.78, 0.79, 0.78], "600 K": [0.79, 0.79, 0.8, 0.8], "900 K": [0.8, 0.8, 0.8, 0.8]}, "highest_power_factor_over_relaxation_time_1e10_W_per_m_K2_s": {"300 K": 3.7, "600 K": 10, "900 K": 18}, "doping_at_that_power_factor_per_cm3": {"300 K": 6e+19, "600 K": 2e+20, "900 K": 3e+20}, "seebeck_coefficient_at_that_power_factor_microvolt_per_K": {"300 K": -134, "600 K": -134, "900 K": -142}, "gap_of_these_bands_eV": 3.97}, "structure": {"cell": {"a": 5.613, "b": 3.049, "c": 12.067}, "sites": [["Sc", "4c", 0.1781, 0.25, 0.1984], ["Sc", "4c", 0.2605, 0.25, 0.951], ["O", "4c", 0.026, 0.25, 0.3948], ["O", "4c", 0.1353, 0.25, 0.7797], ["O", "4c", 0.3647, 0.25, 0.5646]], "relaxed_in": "r²SCAN", "starting_structure": "a calculated one from the Materials Cloud three-dimensional crystals database, as copied in the data set Massive Atomic Diversity"}, "ground_state": {"method": "r²SCAN", "program": "dft", "energy_above_hull_meV_per_atom": 151, "magnetic_order": "none"}, "notes_on_the_results": {"notes": ["The bands are r²SCAN's, corrected by a fit to HSE06's own levels at 42 k-points. Near the edges the fit misses a point that is left out of it by about 4 meV, on average.", "The bands have a gap of 3.97 eV, against a gap of 2.88 eV in r²SCAN with spin–orbit coupling.", "The sums count the calculated bands' states within 1.2 eV of the band edges, with BoltzTraP2's limit on the Fermi function's argument (fd._FD_XMAX) set to 60. For the second set, our script finds the mean squared velocity at each energy in bins of 0.005 meV, on up to eight randomly shifted k-meshes.", "BoltzTraP2 interpolated the bands from 662 k-points that symmetry leaves distinct, and misses further points near the edges by about 1 meV. The crystal's lattice planes lie up to 12.1 Å apart, so each k-point near a band edge was put on a line of 16 across the zone, at right angles to those planes. As a check, the sums were repeated with lines of half as many, and with a Fourier series that is smoother from one line to the next, each time with other random shifts. That changes the given tables of Seebeck coefficients and conductivities by 5% or less, with a coefficient's size taken as at least 86 μV/K and at most 500.", "The remaining notes are on the crystal's structure and ground state.", "The crystal lies 151 meV per atom above another structure of this formula, a measured one (COD 4501808) in space group Ia-3."]}, "run_times": {"this_property": ["r²SCAN+SOC single point with band energies, 11 runs (20 atoms, 40 k-points): from 15 s (bands at 7 k-points) to 82 s (bands at 84 k-points) on 16 vCPUs, summing to 5.8 min.", "Gaussian-process model of a hybrid's correction to the bands, 3 runs: 2 s each on 4 vCPUs (AMD EPYC), summing to 6 s.", "HSE06+SOC single point with band energies, 3 runs (20 atoms, 24 k-points, light settings): from 2.3 min to 3.1 min (both of those: bands at 9 k-points) on 16 vCPUs (AMD EPYC), summing to 7.7 min.", "BoltzTraP2, band interpolation and Boltzmann transport, 3 runs (20 atoms, 13 bands): from 37 s (358 irreducible k-points) to 46 s (662 irreducible k-points) on 4 vCPUs (AMD EPYC), summing to 2.1 min.", "Together these used 3.7 vCPU-hours."]}}